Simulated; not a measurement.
{"subject": "A step of wet etching: the Si–Si bond of Si(SiH₃)F₂–SiH₃, attacked in water by HO₂⁻, as an oxidant, with 1 further water molecule", "context": "The cluster is a free molecule that stands for one site of silicon, with no lattice to hold it. The etchant is met in the SC-1 clean. Clusters and etchants are crossed systematically, so this needn't be a workable etch, and one step's rate isn't a film's etch rate.", "cluster_smiles": "F[Si:1](F)([SiH3])[SiH3:2]", "etchant_smiles": "[O-:3][OH:4]", "numbered_atoms": "1 is the centre, 2 leaves it, and 3 or an atom like it attacks, and parts from 4. Protons on N, O, S and halogens are free to move, so the names are of the starting forms.", "total_charge": -1, "method": {"search": "A learned potential (OrbMol-v2), with a correction for the solvent that we fitted to DFT, searched at random for the complexes, intermediates and saddles, with protons passing directly or by way of the other molecules. It kept only paths on which the named etchant breaks the named bond, though a water may bind the centre too, and which leave the cluster's other bonds whole. So an attack by another of the molecules, on another bond or on a capping group may be faster. Most of that search ran on a quicker network that we taught to copy the potential, which then refined the lowest. All structures are closed shells, so no path by way of radicals, or of the solid's own electrons and holes, was searched.", "structures_and_vibrations": "B3LYP-D4 in PySCF, in a C-PCM continuum of water with SMD's radii (but at least 2 Å for metals), then converged the lowest candidates, followed each saddle downhill to both its ends by relaxations in short steps, and gave the vibrations, by differences of its forces. Its basis is def2-SVP on H to F, and def2-TZVP on heavier atoms without the main groups' f functions, with diffuse functions on N, chalcogens and halogens. Every structure, vibration and energy here is from DFT or beyond. ", "energies": "Final energies are single points by PySCF, in the def2-TZVPD basis with density fitting, in SMD's continuum of water at 25 °C, with SMD18's radii for Br and I and at least 2 Å for each metal. Elements past Kr have def2's scalar-relativistic core potentials, and there is no other relativity, no spin–orbit coupling and no counterpoise correction. The second continuum is C-PCM, with 1.2 times the van der Waals radii (1.32 Å for H, and at least 2.4 Å for metals) and no surface tensions. The values in a vacuum are on the same structures. There most ions with two or more negative charges don't bind their last electrons, which only the basis holds in. CCSD(T) is a composite estimate of its basis limit in a vacuum, with ωB97M-V's solvation energy added: Hartree–Fock in quadruple zeta, MP2's correlation extrapolated from triple and quadruple zeta (both by PySCF), and Psi4's DLPNO-CCSD(T) less its local MP2 in triple zeta, with its normal cut-offs, but for a tight one on pairs and looser ones on triples. The bases are jun-cc-pV(n+d)Z for H, B to F and Al to Cl, cc-pwCVnZ for the d block, and aug-cc-pwCVnZ less its highest diffuse shell for the heavier p block, with core potentials from Cu on. The d block's outer cores and the heavier p block's d shells are correlated, and other cores are frozen. On 14 small reactions of ours, the local approximation was 0.014 eV (0.6% of their mean size) from canonical CCSD(T) on average, and at most 0.04 eV (3%), and bound every complex a little too weakly.", "charges_and_bond_orders": "Charges, Wiberg's bond orders (both in intrinsic atomic orbitals) and frontier levels are ωB97M-V's in SMD. Atoms are numbered by their lines in that point's own structure, and angles are in degrees.", "free_energies": "A free energy adds to each method's energy the zero-point and thermal terms of a rigid rotor and harmonic oscillator, with Grimme's free-rotor entropy for soft modes, at 1 mol/L. Each state is the lowest arrangement that was found for it, with no symmetry number or entropy of conformers, so values are for one bond. Changes of conformer and of hydrogen bonds, the moves of protons away from an intermediate's centre or within the reactants' and products' complexes, and a metal's uptake of water are all taken to be fast.", "barriers_and_rates": "The barrier is the largest rise in free energy along the path, from the separate reactants, their complex, or any intermediate that is reached before that rise's top. B3LYP-D4, with estimated thermal terms, judges which minima off the path are so reached. But where such a minimum seemed deep enough to raise the barrier, and its way in lay within about 30 kJ/mol of that top, ωB97M-V at 25 °C settles it for all methods. Every method's barrier is along the path that is lowest by ωB97M-V, which needn't be its own lowest. Rates are Eyring's, with no tunnelling or recrossing. The continuum is that of pure water at 25 °C at every temperature, which is a rough stand-in for a hot or concentrated bath, and its own entropy is counted in the energy. Bringing molecules together costs a gas's entropy here, so a barrier from the separate reactants probably grows too fast with temperature, by roughly 15 kJ/mol in 100 K, and these rates give no reliable activation energy."}, "known_errors": "These calculations missed their check against measurements, in every method. On 31 measured rates of molecules in water, ωB97M-V's barriers are 13 kJ/mol (17%) off on average, which is over a hundredfold in rate. It orders 49 of 53 clearly different pairs of molecules' rates rightly, but its differences are about as far off as the measured ones are large. Against 19 etch rates of Si, Ge and their compounds, each taken as one site's barrier, it's 27 kJ/mol (30%) off, and orders only 16 of 21 clear pairs rightly, so it doesn't predict selectivities. Its 22 activation energies are 30 kJ/mol (51%) too low on average. No molecule tested an oxidation, fluoride's attack on Si, or any bond of Si or Ge but Si–O, and nothing tested HfO₂, ZrO₂, a low-k film or any III–V compound but AlN. For Si–Si and Si–H bonds, ωB97M-V's barriers are 4 kJ/mol (5%) off on average against five etch rates of silicon, in baths with no oxidant. The continuum alone hydrates a small ion too weakly, so with few waters the separate reactants lie too high, by tens of kJ/mol where there are none, and the levels above them are too low. The barrier can still be much higher, with so little water to carry a proton or hydrate the group that leaves. In our oxidations by peroxides, ωB97M-V is on average 14 kJ/mol (about 12% of the barrier) above CCSD(T) at 100 highest saddles whose O–O is over 1.7 Å, by up to 49, but on average level with it at 292 shorter ones. So a barrier with a long O–O is probably too high, and its choice between two mechanisms with unlike O–O lengths is unreliable. The products' complex is the lowest oxidised form that was found, which may lie further steps beyond the last saddle. In our own tests, three new searches in place of the one, with an earlier and less thorough way of following them up, moved 102 barriers by 4 kJ/mol (6%) on average, 13 of them by over 10, and by at most 26. Converging and vibrating the structures again in a triple-zeta basis on every atom moved 21 smaller cases' barriers by 1.2 kJ/mol (1.4%) on average, and by at most 4. The forces leave out the grid's response. Adding it, on a finer grid, moved 34 structures' free energies by 0.3 kJ/mol on average (0.4% of a typical barrier), and by at most 3.", "separate_reactants": {"about": "The zero of every level is the cluster alone at 1 mol/L, and the etchant together with its waters at 1 mol/L, each in the continuum.", "cluster": {"centre": "Si2", "centre's_charge": 1.17, "centre's_neighbours": [{"atoms": "Si2–Si5", "group": "SiH₃, which leaves", "length_ang": 2.356, "bond_order": 0.94, "charge": 0.35}, {"atoms": "Si2–F1", "group": "F", "length_ang": 1.63, "bond_order": 0.62, "charge": -0.58, "hydrogen_bonds_accepted": 0, "angle_from_the_leaving_atom": 108}, {"atoms": "Si2–F3", "group": "F", "length_ang": 1.63, "bond_order": 0.62, "charge": -0.58, "hydrogen_bonds_accepted": 0, "angle_from_the_leaving_atom": 108}, {"atoms": "Si2–Si4", "group": "SiH₃", "length_ang": 2.356, "bond_order": 0.94, "charge": 0.35, "angle_from_the_leaving_atom": 120}], "highest_filled_eV": -9.652, "lowest_empty_eV": 0.825}, "etchant_with_its_waters": {"molecules": "HO₂⁻ + H₂O", "highest_filled_eV": -8.452}}, "mechanism": "oxidation in several steps", "lowest_path_found": [{"point": "the reactants' complex", "molecules": "Si₃H₆F₂ + HO₂⁻ + H₂O", "free_energy_at_25_C_kJ_per_mol": {"ωB97M-V": 17.7, "PBE0-D3(BJ)": 24.1, "r²SCAN-D4": 18.6, "LC-ωPBE-D3(BJ)": 23.2, "CCSD(T)": 24.6, "ωB97M-V in C-PCM": 13.6}, "energy_without_thermal_terms_by_ωB97M-V_kJ_per_mol": -33.0, "centre": "Si2", "centre's_charge": 1.16, "centre's_neighbours": [{"atoms": "Si2–Si5", "group": "SiH₃, which leaves", "length_ang": 2.35, "bond_order": 0.94, "charge": 0.36}, {"atoms": "Si2–F1", "group": "F", "length_ang": 1.65, "bond_order": 0.58, "charge": -0.61, "hydrogen_bonds_accepted": 0, "angle_from_the_leaving_atom": 105}, {"atoms": "Si2–F3", "group": "F", "length_ang": 1.632, "bond_order": 0.61, "charge": -0.59, "hydrogen_bonds_accepted": 0, "angle_from_the_leaving_atom": 110}, {"atoms": "Si2–Si4", "group": "SiH₃", "length_ang": 2.346, "bond_order": 0.94, "charge": 0.35, "angle_from_the_leaving_atom": 123}]}, {"point": "held point 1", "what": "No lower saddle was found for this part, in which Si2–O7 forms. In its place this is the structure relaxed with Si2–O6 held apart, from which DFT falls to this part's other end when it's let go. But that descent doesn't close the held bond, and stops with those atoms still 2.81 Å apart.", "force_left_on_that_bond_eV_per_ang": 0.05, "free_energy_at_25_C_kJ_per_mol": {"ωB97M-V": 19.4, "PBE0-D3(BJ)": 26.1, "r²SCAN-D4": 20.2, "LC-ωPBE-D3(BJ)": 25.1, "CCSD(T)": 24.7, "ωB97M-V in C-PCM": 14.3}, "energy_without_thermal_terms_by_ωB97M-V_kJ_per_mol": -31.0, "centre": "Si2", "centre's_charge": 1.15, "centre's_neighbours": [{"atoms": "Si2–Si5", "group": "SiH₃, which leaves", "length_ang": 2.35, "bond_order": 0.94, "charge": 0.36}, {"atoms": "Si2–F1", "group": "F", "length_ang": 1.649, "bond_order": 0.58, "charge": -0.6, "hydrogen_bonds_accepted": 0, "angle_from_the_leaving_atom": 106}, {"atoms": "Si2–F3", "group": "F", "length_ang": 1.635, "bond_order": 0.61, "charge": -0.59, "hydrogen_bonds_accepted": 0, "angle_from_the_leaving_atom": 111}, {"atoms": "Si2–Si4", "group": "SiH₃", "length_ang": 2.349, "bond_order": 0.94, "charge": 0.36, "angle_from_the_leaving_atom": 122}, {"atoms": "Si2–O6", "group": "O(O)", "length_ang": 3.768, "bond_order": 0, "charge": -0.7, "hydrogen_bonds_accepted": 1, "angle_from_the_leaving_atom": 71}]}, {"point": "intermediate 1", "what": "an adduct", "molecules": "Si₃H₇O₂F₂⁻ + H₂O", "free_energy_at_25_C_kJ_per_mol": {"ωB97M-V": 5.6, "PBE0-D3(BJ)": 15.2, "r²SCAN-D4": 8.4, "LC-ωPBE-D3(BJ)": 12.4, "CCSD(T)": 13.3, "ωB97M-V in C-PCM": -7.8}, "energy_without_thermal_terms_by_ωB97M-V_kJ_per_mol": -51.3, "centre": "Si2", "centre's_charge": 1.15, "centre's_neighbours": [{"atoms": "Si2–Si5", "group": "SiH₃, which leaves", "length_ang": 2.348, "bond_order": 0.93, "charge": 0.34}, {"atoms": "Si2–F1", "group": "F", "length_ang": 1.695, "bond_order": 0.51, "charge": -0.64, "hydrogen_bonds_accepted": 0, "angle_from_the_leaving_atom": 96}, {"atoms": "Si2–F3", "group": "F", "length_ang": 1.651, "bond_order": 0.58, "charge": -0.6, "hydrogen_bonds_accepted": 0, "angle_from_the_leaving_atom": 116}, {"atoms": "Si2–Si4", "group": "SiH₃", "length_ang": 2.347, "bond_order": 0.93, "charge": 0.34, "angle_from_the_leaving_atom": 125}, {"atoms": "Si2–O7", "group": "OH(O)", "length_ang": 2.125, "bond_order": 0.27, "charge": -0.42, "hydrogen_bonds_accepted": 0, "angle_from_the_leaving_atom": 87}]}, {"point": "saddle 1", "what": "Between the two ends of its descents, Si5–O6 forms and Si2–O7 breaks.", "unstable_mode_per_cm": "66i", "that_mode_mostly_changes": ["Si5–O6", "Si2–O7"], "free_energy_at_25_C_kJ_per_mol": {"ωB97M-V": 9.2, "PBE0-D3(BJ)": 18.3, "r²SCAN-D4": 12.8, "LC-ωPBE-D3(BJ)": 16.9, "CCSD(T)": 18.0, "ωB97M-V in C-PCM": -6.8}, "energy_without_thermal_terms_by_ωB97M-V_kJ_per_mol": -50.8, "centre": "Si2", "centre's_charge": 1.14, "centre's_neighbours": [{"atoms": "Si2–Si5", "group": "SiH₃, which leaves", "length_ang": 2.345, "bond_order": 0.93, "charge": 0.38}, {"atoms": "Si2–F1", "group": "F", "length_ang": 1.681, "bond_order": 0.53, "charge": -0.63, "hydrogen_bonds_accepted": 0, "angle_from_the_leaving_atom": 101}, {"atoms": "Si2–F3", "group": "F", "length_ang": 1.648, "bond_order": 0.59, "charge": -0.6, "hydrogen_bonds_accepted": 0, "angle_from_the_leaving_atom": 117}, {"atoms": "Si2–Si4", "group": "SiH₃", "length_ang": 2.348, "bond_order": 0.93, "charge": 0.34, "angle_from_the_leaving_atom": 123}, {"atoms": "Si2–O7", "group": "OH(O)", "length_ang": 2.259, "bond_order": 0.21, "charge": -0.43, "hydrogen_bonds_accepted": 0, "angle_from_the_leaving_atom": 80}], "other_changing_bonds": [{"atoms": "Si5–O6", "length_ang": 2.489, "bond_order": 0.11}]}, {"point": "intermediate 2", "what": "an intermediate with the bond whole", "molecules": "Si₃H₇O₂F₂⁻ + H₂O", "free_energy_at_25_C_kJ_per_mol": {"ωB97M-V": -6.6, "PBE0-D3(BJ)": -0.7, "r²SCAN-D4": -5.5, "LC-ωPBE-D3(BJ)": 2.0, "CCSD(T)": 0.4, "ωB97M-V in C-PCM": -24.3}, "energy_without_thermal_terms_by_ωB97M-V_kJ_per_mol": -64.0, "centre": "Si2", "centre's_charge": 1.1, "centre's_neighbours": [{"atoms": "Si2–Si5", "group": "SiH₃(O), which leaves", "length_ang": 2.372, "bond_order": 0.89, "charge": 0.49}, {"atoms": "Si2–F1", "group": "F", "length_ang": 1.652, "bond_order": 0.58, "charge": -0.61, "hydrogen_bonds_accepted": 0, "angle_from_the_leaving_atom": 108}, {"atoms": "Si2–F3", "group": "F", "length_ang": 1.648, "bond_order": 0.6, "charge": -0.6, "hydrogen_bonds_accepted": 0, "angle_from_the_leaving_atom": 111}, {"atoms": "Si2–Si4", "group": "SiH₃", "length_ang": 2.365, "bond_order": 0.93, "charge": 0.33, "angle_from_the_leaving_atom": 125}], "imaginary_modes_counted_as_real_per_cm": ["23i"]}, {"point": "saddle 2", "what": "Between the two ends of its descents, Si2–O6 forms and Si5–O6 breaks.", "unstable_mode_per_cm": "44i", "that_mode_mostly_changes": ["Si5–O6"], "free_energy_at_25_C_kJ_per_mol": {"ωB97M-V": 2.6, "PBE0-D3(BJ)": 6.3, "r²SCAN-D4": 0.3, "LC-ωPBE-D3(BJ)": 10.4, "CCSD(T)": 8.6, "ωB97M-V in C-PCM": -14.7}, "energy_without_thermal_terms_by_ωB97M-V_kJ_per_mol": -50.2, "centre": "Si2", "centre's_charge": 1.12, "centre's_neighbours": [{"atoms": "Si2–Si5", "group": "SiH₃(O), which leaves", "length_ang": 2.359, "bond_order": 0.88, "charge": 0.47}, {"atoms": "Si2–F1", "group": "F", "length_ang": 1.645, "bond_order": 0.59, "charge": -0.6, "hydrogen_bonds_accepted": 0, "angle_from_the_leaving_atom": 113}, {"atoms": "Si2–F3", "group": "F", "length_ang": 1.643, "bond_order": 0.61, "charge": -0.59, "hydrogen_bonds_accepted": 0, "angle_from_the_leaving_atom": 113}, {"atoms": "Si2–Si4", "group": "SiH₃", "length_ang": 2.357, "bond_order": 0.93, "charge": 0.32, "angle_from_the_leaving_atom": 115}, {"atoms": "Si2–O6", "group": "O(O)(Si)", "length_ang": 2.605, "bond_order": 0.1, "charge": -0.57, "hydrogen_bonds_accepted": 1, "angle_from_the_leaving_atom": 48}], "other_changing_bonds": [{"atoms": "Si5–O6", "length_ang": 2.013, "bond_order": 0.29}]}, {"point": "intermediate 3", "what": "an adduct", "molecules": "Si₃H₇O₂F₂⁻ + H₂O", "free_energy_at_25_C_kJ_per_mol": {"ωB97M-V": -59.0, "PBE0-D3(BJ)": -51.8, "r²SCAN-D4": -62.0, "LC-ωPBE-D3(BJ)": -52.5, "CCSD(T)": -54.6, "ωB97M-V in C-PCM": -76.1}, "energy_without_thermal_terms_by_ωB97M-V_kJ_per_mol": -116.3, "centre": "Si2", "centre's_charge": 1.19, "centre's_neighbours": [{"atoms": "Si2–Si5", "group": "SiH₃, which leaves", "length_ang": 2.369, "bond_order": 0.88, "charge": 0.3}, {"atoms": "Si2–F1", "group": "F", "length_ang": 1.749, "bond_order": 0.45, "charge": -0.66, "hydrogen_bonds_accepted": 0, "angle_from_the_leaving_atom": 88}, {"atoms": "Si2–F3", "group": "F", "length_ang": 1.666, "bond_order": 0.57, "charge": -0.61, "hydrogen_bonds_accepted": 0, "angle_from_the_leaving_atom": 119}, {"atoms": "Si2–Si4", "group": "SiH₃", "length_ang": 2.358, "bond_order": 0.9, "charge": 0.3, "angle_from_the_leaving_atom": 127}, {"atoms": "Si2–O7", "group": "O(O)", "length_ang": 1.813, "bond_order": 0.51, "charge": -0.55, "hydrogen_bonds_accepted": 1, "angle_from_the_leaving_atom": 86}]}, {"point": "saddle 3", "what": "Between the two ends of its descents, Si2–O8 forms, Si5–O6 forms, Si2–Si5 breaks, O6–O7 breaks and H15 moves from O8 to O7.", "unstable_mode_per_cm": "389i", "that_mode_mostly_changes": ["O6–O7", "Si5–O6"], "free_energy_at_25_C_kJ_per_mol": {"ωB97M-V": -31.7, "PBE0-D3(BJ)": -40.1, "r²SCAN-D4": -69.8, "LC-ωPBE-D3(BJ)": -11.4, "CCSD(T)": -39.5, "ωB97M-V in C-PCM": -48.5}, "energy_without_thermal_terms_by_ωB97M-V_kJ_per_mol": -87.1, "centre": "Si2", "centre's_charge": 1.32, "centre's_neighbours": [{"atoms": "Si2–Si5", "group": "SiH₃, which leaves", "length_ang": 2.465, "bond_order": 0.67, "charge": 0.27}, {"atoms": "Si2–F1", "group": "F", "length_ang": 1.706, "bond_order": 0.48, "charge": -0.62, "hydrogen_bonds_accepted": 0, "angle_from_the_leaving_atom": 165}, {"atoms": "Si2–F3", "group": "F", "length_ang": 1.661, "bond_order": 0.56, "charge": -0.61, "hydrogen_bonds_accepted": 0, "angle_from_the_leaving_atom": 92}, {"atoms": "Si2–Si4", "group": "SiH₃", "length_ang": 2.359, "bond_order": 0.88, "charge": 0.27, "angle_from_the_leaving_atom": 97}, {"atoms": "Si2–O6", "group": "O(O)", "length_ang": 1.696, "bond_order": 0.69, "charge": -0.58, "hydrogen_bonds_accepted": 0, "angle_from_the_leaving_atom": 73}], "other_changing_bonds": [{"atoms": "Si5–O6", "length_ang": 2.553, "bond_order": 0.14}, {"atoms": "O6–O7", "length_ang": 1.618, "bond_order": 0.8}]}, {"point": "the products' complex", "molecules": "Si₃H₇O₂F₂⁻ + H₂O", "free_energy_at_25_C_kJ_per_mol": {"ωB97M-V": -614.0, "PBE0-D3(BJ)": -581.4, "r²SCAN-D4": -600.8, "LC-ωPBE-D3(BJ)": -600.4, "CCSD(T)": -617.1, "ωB97M-V in C-PCM": -632.8}, "energy_without_thermal_terms_by_ωB97M-V_kJ_per_mol": -676.6, "centre": "Si2", "centre's_charge": 1.6, "centre's_neighbours": [{"atoms": "Si2–Si5", "group": "SiH₃(O), which leaves", "length_ang": 3.048, "bond_order": 0, "charge": 1.03}, {"atoms": "Si2–F1", "group": "F", "length_ang": 1.718, "bond_order": 0.47, "charge": -0.66, "hydrogen_bonds_accepted": 0}, {"atoms": "Si2–F3", "group": "F", "length_ang": 1.778, "bond_order": 0.43, "charge": -0.66, "hydrogen_bonds_accepted": 0}, {"atoms": "Si2–Si4", "group": "SiH₃", "length_ang": 2.349, "bond_order": 0.87, "charge": 0.26}, {"atoms": "Si2–O7", "group": "O(Si)", "length_ang": 1.676, "bond_order": 0.68, "charge": -1.02, "hydrogen_bonds_accepted": 0}, {"atoms": "Si2–O8", "group": "OH", "length_ang": 1.691, "bond_order": 0.68, "charge": -0.88, "hydrogen_bonds_accepted": 1}]}], "barrier": {"at_25_C_kJ_per_mol": {"ωB97M-V": 27.3, "PBE0-D3(BJ)": 26.1, "r²SCAN-D4": 20.2, "LC-ωPBE-D3(BJ)": 41.2, "CCSD(T)": 24.7, "ωB97M-V in C-PCM": 27.6}, "range_over_the_methods_kJ_per_mol": 21.0, "that_range_as_percent_of_ωB97M-V's_barrier": 77, "by_ωB97M-V_it_runs": "from intermediate 3 to saddle 3", "its_parts_by_ωB97M-V_kJ_per_mol": {"energy_in_a_vacuum": 9.5, "the_continuum": 19.8, "zero_point_energy": -3.7, "thermal_enthalpy": -1.6, "minus_T_times_entropy": 3.4}, "the_same_rise_by_the_structures'_B3LYP-D4_kJ_per_mol": 14.4}, "rates": [{"celsius": 25, "barrier_by_ωB97M-V_kJ_per_mol": 27.3, "log10_of_the_rate_per_second_with_1_mol_per_L_of_etchant": {"ωB97M-V": 8.0, "PBE0-D3(BJ)": 8.2, "r²SCAN-D4": 9.3, "LC-ωPBE-D3(BJ)": 5.6, "CCSD(T)": 8.5, "ωB97M-V in C-PCM": 8.0}}, {"celsius": 80, "barrier_by_ωB97M-V_kJ_per_mol": 28.1, "log10_of_the_rate_per_second_with_1_mol_per_L_of_etchant": {"ωB97M-V": 8.7, "PBE0-D3(BJ)": 7.7, "r²SCAN-D4": 8.6, "LC-ωPBE-D3(BJ)": 6.7, "CCSD(T)": 7.9, "ωB97M-V in C-PCM": 8.7}}], "another_path": {"mechanism": "oxidation in several steps", "points": ["the reactants' complex", {"point": "held point 2", "what": "No lower saddle was found for this part, in which Si5–O6 forms. In its place this is the structure relaxed with Si2–O6 held apart, from which DFT falls to this part's other end when it's let go. But that descent doesn't close the held bond, and stops with those atoms still 2.81 Å apart.", "force_left_on_that_bond_eV_per_ang": 0.12, "free_energy_at_25_C_kJ_per_mol": {"ωB97M-V": 24.7, "PBE0-D3(BJ)": 29.5, "r²SCAN-D4": 22.9, "LC-ωPBE-D3(BJ)": 29.6, "CCSD(T)": 28.1, "ωB97M-V in C-PCM": 22.5}, "energy_without_thermal_terms_by_ωB97M-V_kJ_per_mol": -27.6, "centre": "Si2", "centre's_charge": 1.16, "centre's_neighbours": [{"atoms": "Si2–Si5", "group": "SiH₃, which leaves", "length_ang": 2.349, "bond_order": 0.94, "charge": 0.36}, {"atoms": "Si2–F1", "group": "F", "length_ang": 1.631, "bond_order": 0.62, "charge": -0.59, "hydrogen_bonds_accepted": 0, "angle_from_the_leaving_atom": 109}, {"atoms": "Si2–F3", "group": "F", "length_ang": 1.637, "bond_order": 0.61, "charge": -0.59, "hydrogen_bonds_accepted": 0, "angle_from_the_leaving_atom": 107}, {"atoms": "Si2–Si4", "group": "SiH₃", "length_ang": 2.355, "bond_order": 0.94, "charge": 0.35, "angle_from_the_leaving_atom": 122}, {"atoms": "Si2–O6", "group": "O(O)", "length_ang": 3.366, "bond_order": 0, "charge": -0.67, "hydrogen_bonds_accepted": 1, "angle_from_the_leaving_atom": 60}]}, "intermediate 2", "saddle 2", "intermediate 3", "saddle 3", "the products' complex"], "barrier_at_25_C_kJ_per_mol": {"ωB97M-V": 27.3, "PBE0-D3(BJ)": 29.5, "r²SCAN-D4": 22.9, "LC-ωPBE-D3(BJ)": 41.2, "CCSD(T)": 28.1, "ωB97M-V in C-PCM": 30.3}}, "ways_into_side_wells": [{"from": "the reactants' complex", "to": "an adduct", "point": "held point 3", "what": "No lower saddle was found for this part, in which Si2–O8 forms and H16 moves from O8 to O6. In its place this is the structure relaxed with Si2–O8 held apart, from which DFT falls to the bonded side when it's let go.", "force_left_on_that_bond_eV_per_ang": 0.14, "free_energy_at_25_C_kJ_per_mol": {"ωB97M-V": 29.2, "PBE0-D3(BJ)": 33.1, "r²SCAN-D4": 28.4, "LC-ωPBE-D3(BJ)": 33.5, "CCSD(T)": 32.3, "ωB97M-V in C-PCM": 28.6}, "energy_without_thermal_terms_by_ωB97M-V_kJ_per_mol": -22.6, "centre": "Si2", "centre's_charge": 1.16, "centre's_neighbours": [{"atoms": "Si2–Si5", "group": "SiH₃, which leaves", "length_ang": 2.357, "bond_order": 0.94, "charge": 0.35}, {"atoms": "Si2–F1", "group": "F", "length_ang": 1.633, "bond_order": 0.62, "charge": -0.59, "hydrogen_bonds_accepted": 0, "angle_from_the_leaving_atom": 108}, {"atoms": "Si2–F3", "group": "F", "length_ang": 1.638, "bond_order": 0.61, "charge": -0.58, "hydrogen_bonds_accepted": 1, "angle_from_the_leaving_atom": 108}, {"atoms": "Si2–Si4", "group": "SiH₃", "length_ang": 2.356, "bond_order": 0.94, "charge": 0.36, "angle_from_the_leaving_atom": 121}, {"atoms": "Si2–O8", "group": "OH₂", "length_ang": 3.365, "bond_order": 0, "charge": -0.86, "hydrogen_bonds_accepted": 0, "angle_from_the_leaving_atom": 68}]}, {"from": "intermediate 2", "to": "an adduct", "point": "saddle 4", "what": "Between the two ends of its descents, Si2–O8 forms, Si5–O6 breaks and H17 moves from O8 to O6.", "unstable_mode_per_cm": "72i", "that_mode_mostly_changes": ["Si5–O6"], "free_energy_at_25_C_kJ_per_mol": {"ωB97M-V": 27.7, "PBE0-D3(BJ)": 34.1, "r²SCAN-D4": 25.1, "LC-ωPBE-D3(BJ)": 35.5, "CCSD(T)": 36.5, "ωB97M-V in C-PCM": 18.2}, "energy_without_thermal_terms_by_ωB97M-V_kJ_per_mol": -35.9, "centre": "Si2", "centre's_charge": 1.13, "centre's_neighbours": [{"atoms": "Si2–Si5", "group": "SiH₃, which leaves", "length_ang": 2.349, "bond_order": 0.94, "charge": 0.38}, {"atoms": "Si2–F1", "group": "F", "length_ang": 1.643, "bond_order": 0.6, "charge": -0.58, "hydrogen_bonds_accepted": 1, "angle_from_the_leaving_atom": 114}, {"atoms": "Si2–F3", "group": "F", "length_ang": 1.657, "bond_order": 0.57, "charge": -0.61, "hydrogen_bonds_accepted": 0, "angle_from_the_leaving_atom": 101}, {"atoms": "Si2–Si4", "group": "SiH₃", "length_ang": 2.348, "bond_order": 0.94, "charge": 0.36, "angle_from_the_leaving_atom": 124}, {"atoms": "Si2–O8", "group": "OH₂", "length_ang": 2.62, "bond_order": 0.12, "charge": -0.83, "hydrogen_bonds_accepted": 0, "angle_from_the_leaving_atom": 84}], "other_changing_bonds": [{"atoms": "Si5–O6", "length_ang": 2.644, "bond_order": 0.09}, {"atoms": "O6–H17", "length_ang": 1.496, "bond_order": 0.22}, {"atoms": "O8–H17", "length_ang": 1.04, "bond_order": 0.64}]}], "net_reaction": {"about": "That bond's reaction with the neutral reagent, between separate molecules in the continuum with no explicit water, each at 1 mol/L but for water, which is pure. The path's own products may differ from these, as by taking up water. Against eight measured equilibria, ωB97M-V's net reactions are 28 kJ/mol (109%) too favourable for the four in which HF replaces a borate's OH, and 6 (47%) off on average for the rest.", "smiles": "F[Si](F)([SiH3])[SiH3] + OO >> F[Si](F)([SiH3])O[SiH3] + O", "free_energy_at_25_C_kJ_per_mol": {"ωB97M-V": -549.8, "PBE0-D3(BJ)": -523.6, "r²SCAN-D4": -539.0, "LC-ωPBE-D3(BJ)": -538.9, "CCSD(T)": -560.7, "ωB97M-V in C-PCM": -552.3}, "energy_without_thermal_terms_by_ωB97M-V_kJ_per_mol": -565.6}, "other_saddles_or_held_points": {"about": "These are the structures' own B3LYP-D4 energies, with no thermal terms, above the reactants' complex. None is on the paths above.", "list": [{"between": ["the products' complex", "a side reaction's product"], "is_a_saddle": true, "energy_kJ_per_mol": 4.2, "changing_bonds_ang": ["Si–O 2.74", "O–O 1.59", "O–H 2.03"]}, {"between": ["the products' complex", "intermediate 2"], "is_a_saddle": true, "energy_kJ_per_mol": 4.4, "changing_bonds_ang": ["Si–Si 2.53", "Si–O 2.53", "O–O 1.60"]}, {"between": ["the products' complex", "an adduct"], "is_a_saddle": true, "energy_kJ_per_mol": 8.8, "changing_bonds_ang": ["Si–O 2.80", "O–O 1.60", "O–H 2.02"]}]}, "starts_in_the_search": 8615, "series": ["Si–SiH₃, with F or SiH₃ on the centre, in which what changes is the number of SiH₃ groups on the centre", "Si(SiH₃)–SiH₃, with H or F on the centre, in which what changes is the number of F groups on the centre", "Si(SiH₃)–SiH₃, with OH or F on the centre, in which what changes is the number of F groups on the centre", "MF₂ with two M′H₃ groups, one of which leaves, in which what changes is the elements M and M′", "Si(SiH₃)F₂–SiH₃ with each etchant"], "structures_ang": {"the separate cluster": ["F 0.910 0.989 1.767", "Si 0.670 0.075 0.439", "F 2.112 -0.649 0.212", "Si 0.292 1.518 -1.384", "Si -0.909 -1.588 0.980", "H 1.452 2.432 -1.536", "H -0.944 2.298 -1.127", "H 0.124 0.700 -2.611", "H -2.196 -0.929 1.316", "H -0.420 -2.374 2.141", "H -1.090 -2.474 -0.197"], "the reactants' complex": ["F -0.176 1.400 2.616", "Si -0.196 0.659 1.141", "F -0.435 -0.885 1.612", "Si -2.097 1.500 0.052", "Si 1.983 0.912 0.299", "O -0.833 -1.774 -1.416", "O -0.143 -0.501 -1.176", "O 0.969 -3.385 -0.497", "H -3.004 0.387 -0.323", "H -1.672 2.227 -1.172", "H -2.841 2.447 0.925", "H 2.650 -0.412 0.223", "H 2.781 1.793 1.195", "H 1.943 1.534 -1.048", "H -0.253 -0.013 -2.008", "H 0.246 -2.752 -0.853", "H 1.079 -3.136 0.431"], "held point 1": ["F -0.724 2.045 2.579", "Si -0.529 0.841 1.470", "F -0.591 -0.459 2.459", "Si -2.446 0.920 0.115", "Si 1.638 1.128 0.607", "O -0.163 -1.318 -1.597", "O -0.124 -1.208 -0.133", "O 2.275 -1.890 -2.183", "H -2.056 1.254 -1.276", "H -3.381 1.967 0.608", "H -3.141 -0.392 0.139", "H 2.515 0.018 1.057", "H 2.213 2.412 1.090", "H 1.589 1.163 -0.874", "H -0.682 -1.944 0.166", "H 2.311 -2.852 -2.283", "H 1.295 -1.683 -1.946"], "intermediate 1": ["F 0.964 2.848 0.345", "Si 0.112 1.464 -0.139", "F -0.644 2.223 -1.395", "Si 2.012 0.186 -0.654", "Si -1.158 1.243 1.823", "O -0.637 -1.229 0.152", "O -0.950 -0.228 -0.866", "O 0.048 -3.354 -1.197", "H 3.076 1.095 -1.172", "H 1.790 -0.868 -1.673", "H 2.556 -0.441 0.581", "H -0.406 0.507 2.874", "H -1.433 2.603 2.374", "H -2.471 0.582 1.607", "H -1.922 -0.150 -0.850", "H -0.231 -2.526 -0.681", "H -0.707 -3.956 -1.129"], "saddle 1": ["F 1.237 2.722 0.591", "Si 0.283 1.521 -0.095", "F -0.359 2.481 -1.271", "Si 2.021 0.123 -0.831", "Si -1.099 0.970 1.718", "O -1.005 -0.935 0.119", "O -1.030 -0.055 -1.043", "O -0.018 -3.237 -0.684", "H 1.631 -0.832 -1.896", "H 2.546 -0.648 0.329", "H 3.144 0.958 -1.346", "H -0.586 -0.082 2.632", "H -1.090 2.202 2.590", "H -2.538 0.801 1.390", "H -1.964 0.211 -1.127", "H -0.407 -2.353 -0.393", "H -0.767 -3.850 -0.682"], "intermediate 2": ["F 1.193 2.643 0.754", "Si 0.297 1.539 -0.087", "F -0.404 2.539 -1.193", "Si 1.902 0.267 -1.270", "Si -1.337 0.640 1.379", "O -1.281 -0.935 0.245", "O -1.152 -0.522 -1.142", "O 0.270 -3.096 0.662", "H 3.243 0.913 -1.215", "H 1.516 0.132 -2.700", "H 2.030 -1.092 -0.685", "H -1.117 -0.385 2.451", "H -1.260 1.858 2.340", "H -2.740 0.909 0.931", "H -2.064 -0.293 -1.398", "H -0.270 -2.279 0.493", "H 1.175 -2.838 0.434"], "saddle 2": ["F 2.369 2.022 0.441", "Si 1.199 0.986 -0.069", "F 0.637 1.782 -1.392", "Si 2.271 -0.963 -0.848", "Si -0.472 0.634 1.560", "O -0.941 -0.501 -0.036", "O -1.578 -1.786 0.226", "O -2.738 0.638 -1.678", "H 2.185 -2.006 0.209", "H 1.580 -1.466 -2.064", "H 3.708 -0.750 -1.175", "H -0.366 -0.635 2.340", "H -1.825 1.257 1.466", "H 0.077 1.577 2.651", "H -0.840 -2.321 0.568", "H -2.069 0.235 -1.060", "H -3.199 1.297 -1.139"], "intermediate 3": ["F 0.499 -1.602 1.839", "Si 0.273 -0.587 0.434", "F 1.927 -0.441 0.296", "Si -0.633 -2.394 -0.781", "Si -0.914 0.918 1.827", "O 0.604 0.189 -2.157", "O 0.024 0.631 -0.886", "O 1.360 3.005 -0.464", "H -1.490 -3.242 0.097", "H -1.477 -1.994 -1.941", "H 0.437 -3.292 -1.307", "H -1.469 2.140 1.184", "H -0.036 1.369 2.946", "H -2.062 0.201 2.454", "H -0.175 0.206 -2.741", "H 0.887 2.152 -0.617", "H 2.248 2.742 -0.183"], "saddle 3": ["F -0.501 -1.794 1.314", "Si -0.909 -0.637 0.128", "F -2.450 -1.249 0.029", "Si -0.680 1.211 1.577", "Si -1.184 0.644 -1.959", "O 0.337 -1.121 -0.917", "O 1.495 -2.115 -0.378", "O 3.230 -0.113 0.432", "H 0.759 1.600 1.628", "H -1.124 0.947 2.975", "H -1.433 2.391 1.071", "H -1.276 -0.135 -3.228", "H -0.113 1.665 -2.150", "H -2.465 1.416 -1.865", "H 2.615 -0.835 0.160", "H 2.648 0.588 0.760", "H 1.051 -2.463 0.421"], "the products' complex": ["F -0.044 1.133 -1.466", "Si -0.031 0.014 -0.163", "F 0.052 -1.141 1.186", "Si 0.328 1.692 1.441", "Si -2.620 -1.556 0.187", "O 3.307 0.598 -2.059", "O -1.589 -0.488 -0.521", "O 1.226 -0.817 -0.930", "H 1.615 1.472 2.165", "H -0.742 1.663 2.482", "H 0.370 3.085 0.912", "H -2.911 -1.194 1.596", "H -2.103 -2.947 0.138", "H -3.888 -1.502 -0.583", "H 2.549 0.103 -1.667", "H 2.935 1.460 -2.297", "H 1.546 -1.576 -0.419"], "held point 2": ["F 0.034 -2.512 0.243", "Si 0.981 -1.280 -0.251", "F 2.399 -2.034 -0.566", "Si 0.190 -0.497 -2.326", "Si 1.379 0.159 1.562", "O -0.762 1.584 0.049", "O -1.054 2.573 1.097", "O -2.480 -0.253 0.587", "H 0.952 0.719 -2.705", "H 0.435 -1.555 -3.343", "H -1.260 -0.199 -2.272", "H 1.999 1.424 1.106", "H 0.179 0.401 2.398", "H 2.375 -0.539 2.429", "H -0.775 2.122 1.913", "H -1.799 0.478 0.343", "H -2.793 -0.591 -0.264"], "held point 3": ["F -1.844 -0.769 -2.347", "Si -0.846 -0.413 -1.104", "F -1.045 -1.708 -0.121", "Si 1.363 -0.442 -1.922", "Si -1.709 1.485 -0.004", "O 1.303 -1.421 2.257", "O -0.101 -1.579 2.677", "O 1.359 0.856 1.098", "H 2.257 -1.142 -0.969", "H 1.822 0.951 -2.141", "H 1.375 -1.164 -3.223", "H -0.876 2.666 -0.336", "H -3.098 1.724 -0.479", "H -1.729 1.260 1.461", "H -0.560 -1.740 1.835", "H 1.330 -0.056 1.588", "H 0.999 1.493 1.731"], "saddle 4": ["F -0.513 1.838 -0.320", "Si 0.606 0.815 0.312", "F 1.328 1.882 1.354", "Si 2.270 0.313 -1.265", "Si -0.297 -0.755 1.809", "O -2.418 -0.588 0.240", "O -3.129 0.687 0.064", "O -0.598 -0.629 -1.512", "H 3.589 0.863 -0.846", "H 2.403 -1.160 -1.397", "H 1.920 0.897 -2.585", "H 0.900 -1.024 2.683", "H -1.296 -0.166 2.732", "H -0.652 -2.082 1.260", "H -2.405 1.321 -0.081", "H -0.296 -1.547 -1.586", "H -1.412 -0.664 -0.864"]}, "run_times": ["search by a learned potential (OrbMol-v2) plus a model of solvation, 4 runs (6 to 17 atoms): 17 to 993 s each on 16 vCPUs (AMD EPYC, Intel Xeon).", "convergence of saddles, with the descents to their ends, by B3LYP-D4 in C-PCM water, in PySCF, 9 runs (17 atoms): 148 to 791 s each on 8 vCPUs (AMD EPYC, Intel Xeon).", "relaxation of the lowest candidates by B3LYP-D4 in C-PCM water, in PySCF, 5 runs (17 atoms): 163 to 1,304 s each on 8 vCPUs (AMD EPYC, Intel Xeon).", "vibrations by B3LYP-D4 in C-PCM water, in PySCF, 12 runs (17 atoms): 161 to 383 s each on 16 vCPUs (AMD EPYC, Intel Xeon).", "def2-TZVPD single points in PySCF, in four functionals in SMD water, and in ωB97M-V also in C-PCM and a vacuum, 20 runs (3 to 17 atoms): 18 to 421 s each on 4 vCPUs (AMD EPYC, Intel Xeon).", "relaxation of the lowest candidates by B3LYP-D4 in C-PCM water, in PySCF, 5 runs (3 to 12 atoms): 17 to 227 s each on 4 vCPUs (AMD EPYC).", "vibrations by B3LYP-D4 in C-PCM water, in PySCF, 5 runs (3 to 12 atoms): 7 to 282 s each on 4 vCPUs (AMD EPYC).", "search by a learned potential (OrbMol-v2) plus a model of solvation, 3 runs (3 to 6 atoms): 10 to 418 s each on 4 vCPUs (AMD EPYC)."]}